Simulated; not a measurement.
{"formula": "BaAg2GeSe2S2", "space_group": "C2", "property": "dielectric response", "method": {"name": "r²SCAN perturbation theory for the field, and r²SCAN+rVV10 finite displacements for the vibrations, at 0 K", "program": "dft", "known_error": "In our tests against measurements, in r²SCAN, electronic permittivities over 5, in transition metals' compounds, were typically 16% too high (12 crystals), and static ones under 20 in those compounds were 13% off (10, mostly measured at room temperature)."}, "notes": ["In our tests on crystals that have gaps under 1.5 eV and no Pb or Bi, the electronic permittivity was up to 40% off.", "The indices and the reflectance, at normal incidence, hold well below the gap and above the vibrations, and the polarisability is by Clausius and Mossotti's relation. A single permittivity is a mean over directions, and the single index and the reflectance follow from the mean electronic permittivity. The principal indices are listed lowest first, and the birefringence is their spread.", "Tensors have x along a and y in the plane of a and b, and a Born tensor is that of the atom at its site's listed position, with a row for each direction of the field. An element's sites are numbered in the structure's order.", "The listed frequencies are harmonic, at Γ and transverse, with each degenerate set given once. Stability away from Γ wasn't calculated.", "The static permittivity is for a cell that keeps its shape, so it leaves out any part from a piezoelectric strain.", "The remaining notes are on the crystal's structure and ground state.", "r²SCAN+rVV10 puts Cu's and Ag's filled d levels too high, so such a compound's gap is typically 0.6 to 1.1 eV too narrow, and can close."], "caution": "Some of these results are doubtful; see the notes after them.", "structure": {"cell": {"a": 9.76, "b": 8.09, "c": 6.895, "beta": 133.08}, "sites": [["Ag", "2a", 0, 0, 0], ["Ag", "2a", 0, 0.3772, 0], ["Ba", "2b", 0, 0.7031, 0.5], ["Ge", "2b", 0, 0.212, 0.5], ["Se", "4c", 0.1964, 0.0455, 0.8846], ["S", "4c", 0.1829, 0.3656, 0.489]], "relaxed_in": "r²SCAN+rVV10", "starting_structure": "a calculated one from the Open Quantum Materials Database"}, "values": {"static_permittivity": 12.4, "electronic_permittivity": 6.55, "ionic_permittivity": 5.88, "refractive_index": 2.56, "principal_refractive_indices": [2.441, 2.571, 2.66], "birefringence": 0.219, "reflectance_below_the_gap": 0.192, "electronic_polarisability_Å3_per_formula_unit": 30.8, "static_permittivity_tensor": [[12.6, 0, 2.2], [0, 10.2, 0], [2.2, 0, 14.4]], "electronic_permittivity_tensor": [[6.75, 0, -0.22], [0, 5.96, 0], [-0.22, 0, 6.93]], "born_charges_e": [{"site": "Ag1", "mean": 0.99, "tensor": [[1.12, 0, 0.15], [0, 0.48, 0], [-0.02, 0, 1.38]]}, {"site": "Ag2", "mean": 1.15, "tensor": [[1.45, 0, -0.08], [0, 0.83, 0], [-0.02, 0, 1.17]]}, {"site": "Ba", "mean": 2.8, "tensor": [[2.66, 0, 0.29], [0, 3.01, 0], [0.25, 0, 2.74]]}, {"site": "Ge", "mean": 2.78, "tensor": [[2.57, 0, -0.27], [0, 2.93, 0], [-0.31, 0, 2.83]]}, {"site": "Se", "mean": -1.79, "tensor": [[-1.37, 0.1, 0.09], [0.18, -1.66, 0.14], [-0.06, 0.13, -2.32]]}, {"site": "S", "mean": -2.07, "tensor": [[-2.53, -0.35, -0.13], [-0.35, -1.96, -0.25], [0.11, -0.12, -1.74]]}], "infrared_active_frequencies_cm-1": [35, 45, 50, 55, 55, 76, 93, 103, 117, 132, 135, 157, 161, 193, 204, 208, 241, 245, 278, 367, 385], "permittivity_that_each_adds": [0.91, 0.4, 0.19, 0.01, 0.17, 1.21, 0.17, 0.62, 0.41, 0.07, 0.15, 0.01, 0.16, 0.21, 0.17, 0.09, 0.34, 0.11, 0.16, 0.12, 0.22], "other_optical_frequencies_cm-1": [], "highest_polar_longitudinal_frequency_cm-1": 405}, "ground_state": {"method": "r²SCAN+rVV10", "program": "dft", "energy_above_hull_meV_per_atom": 4, "magnetic_order": "none"}, "notes_on_the_results": {"notes": ["The least direct gap is only 0.75 eV in r²SCAN+rVV10, whose gaps are usually too narrow, so the electronic permittivity and the figures that grow with it may be too large. In our tests r²SCAN's ε∞ was 7% above measurement in GaAs, but 29% in Cu₂O, whose band edge has d states.", "Of the 5.88 that the ions add to the mean permittivity, 1.21 comes from the vibration at 76 cm⁻¹ (kinetic energy 65% Ag, 12% Se and 10% Ba), 0.91 from that at 35 cm⁻¹ (70% Ag, 14% Se and 13% Ba) and 0.62 from that at 103 cm⁻¹ (51% Ba, 22% Se and 18% Ge). The polar vibrations' mean frequency, weighted by what each adds and taken over inverse squares, is 64 cm⁻¹.", "The lowest optical vibration's kinetic energy is 70% Ag, 14% Se and 13% Ba, and the highest one's 68% S and 31% Ge."]}, "run_times": {"this_property": ["r²SCAN+rVV10 finite-difference Γ-point phonons with their ground state (8 atoms, 192 k-points): 4.5 min on 16 vCPUs (Intel Xeon).", "r²SCAN DFPT permittivity and Born charges with their ground state (8 atoms, 192 k-points, further k-points of its own for the field's response): 98 s on 16 vCPUs (Intel Xeon).", "Together these used 98 vCPU-minutes."]}}